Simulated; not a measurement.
{"formula": "AlSb", "space_group": "P6_3mc", "property": "band gap under pressure", "method": {"name": "r²SCAN+rVV10, from cells of slightly less and more volume with the shape and atoms relaxed, at 0 K", "program": "dft", "known_error": "In our tests of r²SCAN on nine mostly stiff crystals without moments, the gap's dE/d ln V was on average 1.0 eV from the measured one and its dE/dP 7 meV per GPa, though a soft crystal's error per GPa can be many times that."}, "notes": ["The slopes leave out spin–orbit coupling, which can change them.", "The remaining notes are on the crystal's structure and ground state.", "The gap in r²SCAN+rVV10 is typically 20 to 30% too narrow, by our tests.", "With spin–orbit coupling a gap in r²SCAN+rVV10 is usually too narrow, so it needn't be nearer the real one than the gap without."], "structure": {"cell": {"a": 4.339, "c": 7.156}, "sites": [["Al", "2b", "1/3", "2/3", 0], ["Sb", "2b", "1/3", "2/3", 0.3736]], "relaxed_in": "r²SCAN+rVV10", "starting_structure": "a calculated one from the Materials Project"}, "values": {"gap_slope_with_pressure_meV_per_GPa": null, "gap_slope_with_log_volume_eV": null, "least_direct_gap_slope_with_log_volume_eV": -2.79, "hydrostatic_bulk_modulus_GPa": 57.3}, "measured": ["Measured on AlSb (4-coordinated, F-43m): bulk modulus 57.3 GPa.", "Measured on AlSb (F-43m): bulk modulus 58.2 GPa.", "Measured on AlSb (F-43m): bulk modulus 58.1 GPa."], "ground_state": {"method": "r²SCAN+rVV10", "program": "dft", "energy_above_hull_meV_per_atom": 7, "band_gap_eV": 1.39, "band_gap_with_spin_orbit_eV": 1.17, "magnetic_order": "none"}, "notes_on_the_results": {"notes": ["With 2% less and more volume (steps of 0.02 in ln V), and the shape and atoms relaxed, the pressure changes by +1.20 and −1.10 GPa, which is a bulk modulus of 57.3 GPa. Each 1% of volume changes a by 0.34% and c by 0.32%.", "The r²SCAN+rVV10 gap changes by −19 meV when squeezed and by −35 meV when stretched. Those make no single slope, as the bottom of the conduction bands moves to another k-point when stretched. The squeezed side alone gives a dE/d ln V of 0.93 eV and the stretched side −1.76, and neither counts as a result.", "The least direct gap changes by +56 meV when squeezed and by −56 meV when stretched, so its dE/d ln V is −2.79 eV and its dE/dP is 48.7 meV per GPa.", "The remaining notes are on the crystal's structure and ground state.", "The crystal lies 7 meV per atom above another structure of this formula, a measured one (COD 9008832) in space group F-43m."]}, "run_times": {"this_property": ["r²SCAN+rVV10 relaxation in a fixed cell, 5 runs (4 atoms, 486 k-points): from 8 s (1 step) to 14 s (3 steps) on 4 vCPUs (AMD EPYC), summing to 54 s.", "r²SCAN+rVV10 single point with band energies, 3 runs (4 atoms, 108 k-points): from 7 s (bands at 40 k-points) to 7 s (bands at 39 k-points) on 4 vCPUs (AMD EPYC), summing to 21 s.", "Together these used 5.0 vCPU-minutes."]}}